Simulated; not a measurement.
{"subject": "Segregation of Nb to the coincidence interface of Ru(0001) with Ta-terminated WC-type TaN(0001)", "series": ["Guests at the coincidence interface of Ru(0001) with Ta-terminated WC-type TaN(0001), in which the guest changes", "Nb at the interfaces of Ru (hcp), in which the other material or the faces that meet changes"], "method": "Plane-wave PAW r²SCAN, at a cutoff of 510 eV, with no spin–orbit coupling, zero-point energy or entropy. The periodic cell has 187 sites and one guest for every 1.01 nm² of the interface, 10.8 Å from its images. Its size is fixed, and its second interface, whose atoms are held, is 13.0 Å away across the Ru. The learned potential PET-MAD proposed forms at the interface from 27 starts. r²SCAN relaxed 7 of those forms, mostly the likeliest to be lowest. The perfect crystal, in a cell of 96 sites, was searched likewise. The starts had the guest both on sites and in holes, and an atom that it replaces goes to the perfect crystal. A guest beside a vacancy wasn't tried, and a large one may lie lower there. Nor was it tried on the sites of the TaN or inside that, where it may lie lower. Relaxations ran to 0.015 eV/Å, looser than the program's default, on 4 k-points with a Gaussian smearing of 0.25 eV. Each energy is a single point on 25 k-points, at a smearing of 0.15 eV, with a search for lower electronic states, extrapolated to no smearing. In those the program solves a few k-points and interpolates to the rest, which isn't its default, and the search's trials take a coarser mesh. The other cells' meshes are about as dense. The other methods are such single points on r²SCAN's lowest structures, scaled to their own volume of Ru: PBEsol (480 eV, lengths × 0.9954) and RPBE (480 eV, lengths × 1.0116). Neighbours are an element's atoms up to 1.25 times as far as its nearest. A segregation energy is a form's energy less that of the guest's lowest form in the perfect crystal, so a negative one means that the interface binds it. Whether the guest would dissolve or precipitate isn't tested.", "known_errors": "In our tests on 6 cases at interfaces, twice the area moved the lowest segregation energy by 0.04 eV on average (8% of the mean size, and at most 0.11 eV), and the change in the work of separation by 0.07 eV on average (8% of the mean size, and at most 0.18 eV). Harder searches on other potentials found a form over 0.05 eV lower, in the bulk or at the interface, in none of 20 random cases, and on the faces in 4 of 20. None of those tests had a compound wire or SiO2. ", "lab_check": "Too few measurements could be compared to pass or fail our segregation energies at interfaces. Against the only one, a loosely measured enthalpy at Al's interface with Al₂O₃, r²SCAN bound the guest too weakly, by 57% of the measured size.", "clean_interface": {"method": "r²SCAN", "surface_cells_of_wire_and_partner": [16, 13], "angle_between_their_shortest_lattice_vectors_deg": 13.9, "wire_strain_percent": 0, "partner_principal_strains_percent": [2.2, 2.2], "wire_thickness_A": 13.0, "partner_thickness_A": 10.9, "wire_atoms_in_a_full_layer": 16, "wire_atoms_added_at_the_interface": 0, "wires_outer_layers": [{"atoms": 16, "spacing_from_the_partners_first_layer_A": 2.29}], "pairs_across_the_interface": {"Ru-N": {"shortest_A": 3.73}, "Ru-Ta": {"shortest_A": 2.5, "within_3.79_A": {"pairs_per_nm2": 53.3, "mean_A": 3.03}}}, "work_of_separation_J_m2": 5.61, "work_of_parting_one_layer_within_the_wire_J_m2": 4.87, "found_by": "learned potentials' searches over translations and the number of the wire's atoms, with the lowest forms relaxed in r²SCAN. The orientation and termination were chosen, and the interface was kept sharp."}, "in_the_perfect_crystal": [{"form": "in place of Ru", "r²SCAN": {"site_without_the_guest": {"neighbours": "12 Ru at a mean 2.67 Å", "Voronoi_volume_A3": 13.5}, "guest_to_neighbours_A": {"Ru": [2.67, 2.67, 2.67, 2.67, 2.68, 2.68, 2.74, 2.74, 2.74, 2.74, 2.74, 2.74]}, "guest_Voronoi_volume_A3": 14.0, "largest_move_of_the_host_A": 0.04, "guest_Bader_charge_e": 1.32, "guest_Hirshfeld_moment_muB": 0.0}, "PBEsol": {"guest_Hirshfeld_moment_muB": 0.0}, "RPBE": {"guest_Hirshfeld_moment_muB": 0.0}}], "at_the_interface": [{"form": "in place of Ru, 3.3 Å from the plane", "such_places_per_nm2": 2.96, "r²SCAN": {"site_without_the_guest": {"neighbours": "12 Ru at a mean 2.68 Å", "Voronoi_volume_A3": 13.6}, "guest_to_neighbours_A": {"Ru": [2.62, 2.69, 2.71, 2.71, 2.71, 2.72, 2.72, 2.73, 2.73, 2.74, 2.76, 2.77]}, "guest_Voronoi_volume_A3": 14.2, "largest_move_of_the_host_A": 0.1, "guest_Bader_charge_e": 1.33, "guest_Hirshfeld_moment_muB": 0.0, "segregation_energy_eV": -0.21}, "PBEsol": {"guest_Hirshfeld_moment_muB": 0.0}, "RPBE": {"guest_Hirshfeld_moment_muB": 0.0}}, {"form": "in place of Ru, 3.3 Å from the plane", "such_places_per_nm2": 2.96, "r²SCAN": {"site_without_the_guest": {"neighbours": "12 Ru at a mean 2.67 Å", "Voronoi_volume_A3": 13.5}, "guest_to_neighbours_A": {"Ru": [2.64, 2.69, 2.7, 2.71, 2.71, 2.72, 2.72, 2.73, 2.73, 2.73, 2.73, 2.73]}, "guest_Voronoi_volume_A3": 14.1, "largest_move_of_the_host_A": 0.09, "guest_Bader_charge_e": 1.32, "guest_Hirshfeld_moment_muB": 0.0, "segregation_energy_eV": -0.19}}, {"form": "in place of Ru, 3.3 Å from the plane", "such_places_per_nm2": 2.96, "r²SCAN": {"site_without_the_guest": {"neighbours": "12 Ru at a mean 2.67 Å", "Voronoi_volume_A3": 13.4}, "guest_to_neighbours_A": {"Ru": [2.63, 2.67, 2.67, 2.67, 2.7, 2.71, 2.72, 2.73, 2.73, 2.74, 2.75, 2.76]}, "guest_Voronoi_volume_A3": 14.0, "largest_move_of_the_host_A": 0.19, "guest_Bader_charge_e": 1.32, "guest_Hirshfeld_moment_muB": 0.0, "segregation_energy_eV": -0.08}}, {"form": "in place of Ru, 3.3 Å from the plane", "such_places_per_nm2": 2.96, "r²SCAN": {"site_without_the_guest": {"neighbours": "12 Ru at a mean 2.67 Å", "Voronoi_volume_A3": 13.4}, "guest_to_neighbours_A": {"Ru": [2.56, 2.66, 2.67, 2.7, 2.7, 2.72, 2.72, 2.72, 2.73, 2.77, 2.77, 2.77]}, "guest_Voronoi_volume_A3": 14.0, "largest_move_of_the_host_A": 0.13, "guest_Bader_charge_e": 1.32, "guest_Hirshfeld_moment_muB": 0.0, "segregation_energy_eV": -0.07}}, {"form": "in place of Ru, 3.3 Å from the plane", "such_places_per_nm2": 2.96, "r²SCAN": {"site_without_the_guest": {"neighbours": "12 Ru at a mean 2.67 Å", "Voronoi_volume_A3": 13.5}, "guest_to_neighbours_A": {"Ru": [2.66, 2.68, 2.69, 2.7, 2.7, 2.71, 2.72, 2.72, 2.73, 2.73, 2.76, 2.77]}, "guest_Voronoi_volume_A3": 14.1, "largest_move_of_the_host_A": 0.11, "guest_Bader_charge_e": 1.32, "guest_Hirshfeld_moment_muB": 0.0, "segregation_energy_eV": -0.02}}, {"form": "in place of Ru, 1.1 Å from the plane (the roomiest site)", "such_places_per_nm2": 2.96, "r²SCAN": {"site_without_the_guest": {"neighbours": "3 Ta at a mean 2.90 Å and 9 Ru at a mean 2.70 Å", "Voronoi_volume_A3": 14.5}, "guest_to_neighbours_A": {"Ru": [2.6, 2.62, 2.66, 2.69, 2.7, 2.76, 2.78, 2.81, 2.82], "Ta": [2.75, 2.97, 3.36]}, "guest_Voronoi_volume_A3": 15.1, "largest_move_of_the_host_A": 0.09, "guest_Bader_charge_e": 1.11, "guest_Hirshfeld_moment_muB": 0.0, "segregation_energy_eV": 0.15}}, {"form": "in place of Ru, 3.4 Å from the plane (the tightest site)", "such_places_per_nm2": 0.99, "r²SCAN": {"site_without_the_guest": {"neighbours": "12 Ru at a mean 2.66 Å", "Voronoi_volume_A3": 13.2}, "guest_to_neighbours_A": {"Ru": [2.61, 2.61, 2.61, 2.65, 2.65, 2.65, 2.72, 2.72, 2.72, 2.77, 2.77, 2.77]}, "guest_Voronoi_volume_A3": 13.7, "largest_move_of_the_host_A": 0.04, "guest_Bader_charge_e": 1.3, "guest_Hirshfeld_moment_muB": 0.0, "segregation_energy_eV": 0.16}}], "lowest_form": {"segregation_energy_eV": {"r²SCAN": -0.21, "PBEsol": -0.21, "RPBE": -0.2}, "agreement": "The methods agree on the sign. In r²SCAN, PBEsol and RPBE the interface binds the guest. They span 0.01 eV, or 5% of the largest."}, "cohesion": {"method": "The cell is parted between its two materials by 13 Å of vacuum, with a dipole correction, and relaxed. The change in the work of separation is the guest's energy on the faces less that in its lowest form at the interface (Rice and Wang's measure), so a positive one strengthens it and a negative one embrittles it. This is ideal brittle parting, with no plasticity, and it matters only as far as the guest gathers there. r²SCAN relaxed 3 of the potential's forms on the faces. The two materials stay joined at the cell's second interface.", "lab_check": "This sort missed its lab check, of the sign of a guest's effect on adhesion. With the guest in the lowest form that counted on either face, r²SCAN (in some cases r²SCAN+rVV10) had the right sign in 12 of 13 cases where it lowers a measured adhesion, and in 6 of 11 where it raises one (3 of 11 before we found values on oxides' faces unsound, and stopped counting them). With the guest kept on the wire's face those were 9 of 13 and 9 of 11. Most of the measurements are loose, and a bare face can be far more reactive than a real one.", "doubts": ["Some of these results are doubtful; see the notes after them."], "with_the_guest_on_the_face_of_the_wire": {"form": "in place of Ru, in the outermost plane of the face of Ru", "r²SCAN": {"site_without_the_guest": {"neighbours": "9 Ru at a mean 2.66 Å"}, "guest_to_neighbours_A": {"Ru": [2.65, 2.65, 2.65, 2.77, 2.77, 2.77, 2.77, 2.77, 2.77]}, "largest_move_of_the_host_A": 0.07, "guest_Bader_charge_e": 1.17, "guest_Hirshfeld_moment_muB": 0.0, "change_in_work_function_eV": -0.05, "segregation_energy_eV": -0.58}, "PBEsol": {"guest_Hirshfeld_moment_muB": 0.0}, "RPBE": {"guest_Hirshfeld_moment_muB": 0.0}, "change_in_work_of_separation_eV_per_guest": {"r²SCAN": -0.37, "PBEsol": -0.4, "RPBE": -0.25}}, "with_the_guest_on_the_face_of_the_other_material": {"form": "added, 2.0 Å beyond the outermost plane of the face of TaN", "r²SCAN": {"guest_to_neighbours_A": {"Ta": [2.7, 2.7, 2.7]}, "largest_move_of_the_host_A": 0.04, "guest_Bader_charge_e": -0.19, "guest_Hirshfeld_moment_muB": 1.73, "change_in_work_function_eV": -0.9}, "PBEsol": {"guest_Hirshfeld_moment_muB": 0.94}, "RPBE": {"guest_Hirshfeld_moment_muB": 1.26}}, "notes_on_the_results": {"doubts": ["In r²SCAN, on the faces, the cell without the guest is magnetic, which may be an artefact.", "The clean Ru parts more easily within itself, so this isn't where the joint would break, and its own atoms may also gain by staying on the other face."]}}, "structure": {"about": "The lowest form at the interface, relaxed in r²SCAN, in Å, from the guest outwards. The interface is normal to z.", "cell": [[10.817, 0.0, 0.0], [-5.409, 9.368, 0.0], [-5.409, 3.123, 23.869]], "atoms": "Nb 0.00 0.00 0.00; Ru 1.29 0.81 2.13; Ru 0.03 -1.55 -2.20; Ru -2.70 0.04 -0.06; Ru -1.33 -2.36 -0.10; Ru -1.34 0.83 -2.21; Ru -1.39 0.88 2.17; Ru 2.72 0.03 -0.07; Ru 1.37 0.82 -2.21; Ru 1.41 -2.34 -0.06; Ru 1.33 2.40 -0.10; Ru 0.04 -1.72 2.16; Ru -1.35 2.42 -0.06; Ru -2.58 -1.52 2.05; Ru 2.71 -1.51 2.11; Ru -2.67 -1.51 -2.20; Ru 2.72 -1.52 -2.19; Ru -0.04 3.24 2.05; Ru 0.02 3.17 -2.20; Ru 0.03 0.02 -4.33; Ta -0.56 -0.50 4.35; Ru 2.59 3.20 1.97; Ru 3.97 0.87 2.10; Ru -4.01 0.84 2.10; Ru -4.02 -2.26 -0.11; Ru -2.71 3.13 2.09; Ru -1.31 -4.01 1.96; Ru 1.39 -3.87 -2.19; Ru -1.32 -3.87 -2.22; Ru 4.08 -2.27 -0.07; Ru -4.04 0.82 -2.19; Ru 0.05 -4.67 -0.10; Ru 4.03 2.37 -0.10; Ru -4.04 2.37 -0.06; Ru 4.06 0.82 -2.19; Ru 1.41 -3.95 2.10; Ru -2.68 3.18 -2.19; Ru 2.71 3.16 -2.23; Ta 0.32 2.29 4.36; Ta 2.38 0.14 4.38; Ru -2.70 0.03 -4.33; Ru -1.32 2.38 -4.33; Ru -1.34 -2.31 -4.37; Ru 1.39 -2.30 -4.37; Ru 2.72 0.04 -4.37; Ru 1.37 2.38 -4.37; Ta 1.50 -2.66 4.38; Ta -2.67 1.61 4.37; Ru -2.69 -4.65 -0.15; Ru 2.76 -4.63 -0.06; Ru -5.42 0.07 -0.05; Ta -1.44 -3.31 4.36; Ta -3.57 -1.30 4.35; N 0.68 0.64 5.84; Ru 4.18 -3.80 2.09; Ru 4.08 -3.84 -2.19; Ru 5.47 -1.45 2.09; Ru 5.43 -1.50 -2.19; N -2.27 -0.07 5.81; N -0.17 -2.20 5.84; Ru 0.03 -4.64 -4.36; Ru -4.03 2.40 -4.32; Ru 4.08 -2.29 -4.35; Ru 4.08 2.39 -4.37; Ta 4.36 -2.02 4.37; Ta -1.88 4.49 4.35; Ru -5.43 3.08 2.04; Ru -1.33 0.78 -6.41; N -1.41 2.80 5.81; Ru -5.40 3.16 -2.20; N 2.74 -1.51 5.86; Ru 0.03 -1.55 -6.46; Ru 1.35 0.79 -6.47; Ta 1.00 5.13 4.35; Ru 2.74 -4.63 -4.34; Ru 5.41 0.05 -4.35; N 1.52 3.51 5.81; N 3.60 1.36 5.84; Ta -5.55 0.86 4.35; Ru 5.43 -4.60 -0.11; Ru -2.70 -1.52 -6.46; Ru 0.04 3.15 -6.45; Ru 2.73 -1.52 -6.49; N -3.11 -2.96 5.80; Ta -0.60 -0.55 7.23; Ta -4.74 3.85 4.35; N -4.33 2.10 5.81; Ta 0.25 2.32 7.23; Ta 2.33 0.17 7.24; Ru -2.64 3.19 -6.41; Ru -4.07 0.85 -6.41; Ru 1.42 -3.86 -6.48; Ru -1.32 -3.86 -6.51; Ru 4.05 0.84 -6.47; Ru 2.73 3.16 -6.51; N -5.19 -0.80 5.84; Ta 1.49 -2.71 7.24; Ta -2.67 1.61 7.23; Ru 6.87 -3.78 1.94; Ru 6.78 -3.84 -2.22; Ta -1.43 -3.43 7.23; Ta -3.51 -1.27 7.23; Ru 5.44 -4.64 -4.36; Ru 6.78 -2.29 -4.36; N 4.80 -3.69 5.83; N -3.50 5.00 5.84; Ru 4.10 -3.83 -6.46; Ru 5.42 -1.47 -6.48; Ru -0.06 -0.05 -8.62; Ta 4.40 -2.00 7.24; Ta -1.83 4.49 7.23; N 0.66 0.65 8.67; Ru -1.29 2.29 -8.48; Ru -2.78 0.07 -8.48; N -0.18 -2.23 8.67; N -2.26 -0.07 8.67; Ta 1.08 5.20 7.23; Ru -5.37 3.19 -6.46; Ru -1.44 -2.30 -8.63; Ru 1.39 2.36 -8.63; Ru 2.69 0.03 -8.65; Ru 1.42 -2.32 -8.65; Ta -5.58 0.89 7.23; N 2.74 -1.51 8.67; Ta -7.54 3.02 4.36; N -1.42 2.81 8.67; Ta -4.74 3.78 7.23; N 1.50 3.53 8.67; N -6.40 4.29 5.81; N -3.09 -2.96 8.67; Ru -3.96 2.47 -8.48; Ru 0.05 -4.61 -8.63; Ru 4.09 -2.25 -8.65; Ru 4.14 2.49 -8.63; N -4.33 2.10 8.67; N -5.17 -0.79 8.67; Ta -0.60 -0.55 10.10; Ru 6.78 -3.85 -6.51; Ru 5.40 0.18 -8.62; Ru 2.87 -4.67 -8.62; Ru 8.14 -4.64 -4.38; Ta 2.32 0.17 10.09; Ta 0.25 2.32 10.10; N -0.59 5.68 8.67; Ta 1.48 -2.71 10.09; Ta -2.67 1.61 10.11; N -3.50 4.97 8.67; Ta -3.51 -1.28 10.10; Ta 0.67 0.73 -10.89; Ta -7.65 3.06 7.23; Ta -2.15 -0.11 -10.89; Ta -0.15 -2.26 -10.89; Ta 4.40 -2.00 10.09; Ru 6.76 -2.28 -8.63; Ta -1.84 4.49 10.10; Ru 5.50 -4.73 -8.63; Ta 2.73 -1.51 -10.89; Ta -1.45 2.92 -10.89; N -7.24 1.38 8.67; Ta 3.53 1.35 -10.89; N 0.67 0.63 11.49; Ta -5.58 0.90 10.10; N -6.41 4.26 8.67; N -0.18 -2.21 11.50; N -2.27 -0.07 11.53; Ta -4.75 3.78 10.10; N 2.73 -1.51 11.47; Ta 1.82 -4.42 -10.89; Ta -4.43 2.02 -10.89; N -1.42 2.80 11.53; N 1.51 3.50 11.53; N -3.12 -2.96 11.53; Ta 5.71 -0.85 -10.89; Ta 4.82 -3.64 -10.89; N -4.33 2.10 11.53; N -5.20 -0.80 11.49; Ru 8.14 -4.64 -8.64; N -0.61 5.68 11.50; N -3.50 5.00 11.49; Ta -7.66 3.06 10.11; Ta -6.84 5.94 10.11; N -7.23 1.36 11.50; Ta 7.77 -2.99 -10.92; N -6.41 4.28 11.53; Ta 6.90 -5.78 -10.92; Ta -9.75 5.20 10.11; Ta 9.76 -5.14 -10.92"}, "run_times": ["relaxations with the learned potential PET-MAD, which propose the guest's sites, 3 runs (96 to 187 atoms): 172 to 274 s each on 16 vCPUs (AMD EPYC).", "r²SCAN relaxation, 4 runs (96 to 97 atoms): 80 to 1,647 s each on 8 vCPUs (AMD EPYC, Intel Xeon).", "r²SCAN single point, with a search for lower electronic states, in the DFT code, 2 runs (96 atoms): 664 to 738 s each on 8 vCPUs (AMD EPYC).", "PBEsol stresses of the perfect crystal, for its lattice, in the DFT code (2 atoms): 13 s on 16 vCPUs (AMD EPYC).", "PBEsol single point, with a search for lower electronic states, in the DFT code, 2 runs (96 atoms): 578 to 1,035 s each on 8 vCPUs (AMD EPYC, Intel Xeon).", "RPBE stresses of the perfect crystal, for its lattice, in the DFT code (2 atoms): 13 s on 16 vCPUs (AMD EPYC).", "RPBE single point, with a search for lower electronic states, in the DFT code, 2 runs (96 atoms): 388 to 588 s each on 8 vCPUs (AMD EPYC).", "r²SCAN relaxation, 12 runs (187 to 188 atoms): 347 to 1,770 s each on 16 vCPUs (AMD EPYC, AMD EPYC 9755, Intel Xeon, Intel Xeon 6975P-C, Intel Xeon Platinum 8488C).", "r²SCAN single point, with a search for lower electronic states, in the DFT code, 4 runs (187 atoms): 1,632 to 3,176 s each on 16 vCPUs (AMD EPYC, AMD EPYC 9755, Intel Xeon).", "r²SCAN single point, with a search for lower electronic states, in the DFT code, 8 runs (187 to 188 atoms): 95 to 195 s each on one H100.", "PBEsol single point, with a search for lower electronic states, in the DFT code (187 atoms): 1,733 s on 16 vCPUs (AMD EPYC 9755).", "PBEsol single point, with a search for lower electronic states, in the DFT code, 2 runs (187 atoms): 41 to 51 s each on one H200.", "RPBE single point, with a search for lower electronic states, in the DFT code (187 atoms): 1,333 s on 16 vCPUs (AMD EPYC).", "RPBE single point, with a search for lower electronic states, in the DFT code, 2 runs (187 atoms): 46 to 58 s each on one H200.", "r²SCAN relaxation (187 atoms): 22 s on one H200.", "r²SCAN relaxation, 2 runs (187 to 188 atoms): 24 to 62 s each on one H100.", "r²SCAN single point, with a search for lower electronic states, in the DFT code (187 atoms): 308 s on one H200.", "PBEsol single point, with a search for lower electronic states, in the DFT code, 3 runs (187 to 188 atoms): 46 to 72 s each on one H100.", "RPBE single point, with a search for lower electronic states, in the DFT code, 3 runs (187 to 188 atoms): 65 to 72 s each on one H100."]}